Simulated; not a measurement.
{"formula": "YMnInS3", "space_group": "Cmcm", "property": "electric field gradients and quadrupole couplings", "method": {"name": "r²SCAN", "program": "dft", "known_error": "In our tests on 74 crystals, none a known magnet or with a U, 83 quadrupole couplings lay typically 10% from the measured ones, but small ones can be far off, and in four salts with nearly degenerate d orbitals Fe's Mössbauer splittings were mostly 1.6 to 3 times too large."}, "notes": ["The gradients are for atoms at rest. Vzz is the tensor's principal value of largest size. A coupling is the size of eQVzz/h, for the isotope's tabulated quadrupole moment Q (Stone, IAEA, INDC(NDS)-0833, 2021). A site's number counts its element's sites in the structure's order.", "Spin–orbit coupling is left out, which can move the gradients at and beside In. In our tests it moved some heavy elements' by next to nothing, and Bi's in Bi₂Se₃ by over half.", "The gradients are those of the magnetic state, whose order, uneven filling of the orbitals or slight distortion can give a site a gradient or an asymmetry that the structure's symmetry forbids. Where it makes a site's atoms differ, the largest is given. An NQR line leaves out the hyperfine field of that order, which would split it.", "The remaining notes are on the crystal's structure and ground state.", "r²SCAN can choose the wrong magnetic order, or give one to a crystal that really has none."], "caution": "Some of these results are doubtful; see the notes after them.", "structure": {"cell": {"a": 3.989, "b": 13.892, "c": 10.71}, "sites": [["Y", "4a", 0, 0, 0], ["Mn", "4c", 0, 0.4548, 0.25], ["In", "4c", 0, 0.7417, 0.25], ["S", "4c", 0, 0.0553, 0.25], ["S", "8f", 0, 0.3723, 0.0588]], "relaxed_in": "r²SCAN", "starting_structure": "a calculated one from the Open Quantum Materials Database"}, "values": {"sites": {"Y": {"Vzz_1e21_V_per_m2": 4.91, "asymmetry": 0.41}, "Mn": {"Vzz_1e21_V_per_m2": -4.44, "asymmetry": 0.27, "isotope": "55Mn", "quadrupole_coupling_size_MHz": 35.4, "highest_NQR_line_MHz": 10.5}, "In": {"Vzz_1e21_V_per_m2": 1.79, "asymmetry": 0.56, "Vzz_axis": "along c", "isotope": "115In", "quadrupole_coupling_size_MHz": 33.4, "highest_NQR_line_MHz": 5.42}, "S1": {"Vzz_1e21_V_per_m2": -2.14, "asymmetry": 0.9, "isotope": "33S", "quadrupole_coupling_size_MHz": 3.59, "highest_NQR_line_MHz": 2.03}, "S2": {"Vzz_1e21_V_per_m2": 2.74, "asymmetry": 0.27, "isotope": "33S", "quadrupole_coupling_size_MHz": 4.6, "highest_NQR_line_MHz": 2.33}}}, "ground_state": {"method": "r²SCAN", "program": "dft", "energy_above_hull_meV_per_atom": 96, "magnetic_order": "antiferromagnetic"}, "notes_on_the_results": {"notes": ["By Löwdin's projections, In's p orbital along the axis of Vzz holds 0.26 electrons, and the two across it 0.31 each on average. These counts move charge from anions to cations, so they compare only between sites with like neighbours, and to about 0.03 electron. In our tests an imbalance of under 0.2 electron followed the gradient poorly.", "Where the asymmetry is near 1, Vzz's sign and axis say little.", "The remaining notes are on the crystal's structure and ground state.", "Without a U, the gap in r²SCAN of a compound with moments on an open d shell can be several times too narrow."]}, "run_times": {"this_property": ["r²SCAN single point with electric field gradients (24 atoms, 72 k-points, spin-polarised): 22 s on 16 vCPUs (AMD EPYC).", "r²SCAN single point (24 atoms, 72 k-points, spin-polarised): 35 s on 16 vCPUs (AMD EPYC).", "Together these used 15 vCPU-minutes."]}}